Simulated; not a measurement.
{"formula": "Mg3Pd2Au2", "space_group": "C2/m", "property": "relaxed structure and formation energy", "method": {"name": "r²SCAN", "program": "dft", "known_error": "On alloys and other crystals with few anions or none in our tests, it missed measured formation enthalpies by 0.05 eV per atom and volumes by 1.5% on average. Its competing phases and elements may have used any of our builds. Put on one zero, their energies agreed within 0.13 meV per atom in nine of ten, but about one magnetic run in fifty ended in another state."}, "notes": ["A learned potential took the relaxation's first steps, and DFT finished it. No distortion of lower symmetry was looked for, except any that an order of spins or orbitals brings, so the crystal may be unstable against one.", "The values with spin–orbit coupling rest on a further run, with no atom moved. All the others leave it out.", "The hull is built from a list of measured and predicted phases of these elements, in the same method. Most of those were relaxed by a learned potential and then loosely by DFT, which in a few left the potential's cell as it was.", "In our tests the cohesive energies of 22 transition metals missed by 0.4 eV per atom on average, and a compound carries its elements' errors in proportion.", "The states at the Fermi level are averaged over about 0.1 eV.", "A label such as Mg1 counts that element's sites, in the structure's order.", "The formation energy is relative to hcp Mg, fcc Pd (ferromagnetic in r²SCAN, unlike the real metal; the moments lower that metal by about 10 meV per Pd atom) and fcc Au.", "Our list of phases has no other structure of this formula, so none was compared."], "values": {"formation_energy_eV_per_atom": -0.573, "energy_above_hull_meV_per_atom": 64, "cohesive_energy_eV_per_atom": 3.46, "band_gap_eV": 0.0, "states_at_fermi_level_per_eV_per_atom": 0.3, "unenhanced_sommerfeld_coefficient_mJ_per_K2_per_mol_of_atoms": 0.72, "density_g_per_cm3": 9.75, "volume_Å3_per_atom": 16.54, "magnetic_order": "none", "formation_energy_with_spin_orbit_eV_per_atom": -0.577, "band_gap_with_spin_orbit_eV": 0.0, "states_at_fermi_level_with_spin_orbit_per_eV_per_atom": 0.31, "dimensions_of_bonding": 3, "is_polar": false, "nearest_neighbours_Å": {"Mg–Pd": 2.71, "Mg–Au": 2.77}, "neighbours": {"Mg1": "2 Pd at 2.76 Å, 6 Au (4 at 2.77 and 2 at 2.90 Å) and 4 Mg at 3.05 Å [cuboctahedron]", "Mg2": "5 Pd (1 at 2.71, 2 at 2.81 and 2 at 2.91 Å), 4 Au (2 at 2.77, 1 at 2.89 and 1 at 2.91 Å) and 3 Mg (1 at 2.81 and 2 at 3.05 Å) [cuboctahedron]", "Pd": "6 Mg at 2.71 to 2.91 Å, 3 Pd (1 at 2.78 and 2 at 2.93 Å) and 3 Au (2 at 2.89 and 1 at 2.94 Å) [cuboctahedron]", "Au": "7 Mg at 2.77 to 2.91 Å, 3 Pd (2 at 2.89 and 1 at 2.94 Å) and 2 Au at 3.03 Å [cuboctahedron]"}, "lowest_mixture_of_other_formulas": [{"formula": "Mg2PdAu", "space_group": "Fm-3m", "share_of_atoms": 0.571, "formation_energy_eV_per_atom": -0.668, "structure_is_from": "the Materials Project"}, {"formula": "MgPdAu2", "space_group": "P4/mmm", "share_of_atoms": 0.286, "formation_energy_eV_per_atom": -0.536, "structure_is_from": "Alexandria"}, {"formula": "MgPd", "space_group": "Pm-3m", "share_of_atoms": 0.143, "formation_energy_eV_per_atom": -0.717, "structure_is_from": "the Materials Project"}], "energy_above_that_mixture_meV_per_atom": 64}, "structure": {"cell": {"a": 8.644, "b": 4.133, "c": 6.635, "beta": 102.33}, "sites": [["Mg", "2a", 0, 0, 0], ["Mg", "4i", 0.4141, 0, 0.2951], ["Pd", "4i", 0.1343, 0, 0.416], ["Au", "4i", 0.2927, 0, 0.8541]], "relaxed_in": "r²SCAN", "before_relaxation": {"source": "a calculated one from the Alexandria database", "space_group": "C2/m", "cell": {"a": 8.753, "b": 4.189, "c": 6.645, "beta": 101.99}, "sites": [["Mg", "2a", 0, 0, 0], ["Mg", "4i", 0.4135, 0, 0.2965], ["Pd", "4i", 0.1338, 0, 0.4166], ["Au", "4i", 0.2934, 0, 0.8547]]}}, "notes_on_the_results": {"notes": ["No lower state came from starting with parallel spins."]}, "run_times": {"relaxation_and_ground_state": ["The learned potential PET-MAD, first guess at the structure, which DFT may not use (7 atoms): 12 s on 4 vCPUs (AMD EPYC).", "r²SCAN single point, 4 runs (7 atoms): from 7 s (288 k-points, light settings) to 14 s (288 k-points, spin-polarised, light settings) on 4 vCPUs, summing to 43 s.", "r²SCAN single point (7 atoms, 784 k-points): 11 s on 16 vCPUs (Intel Xeon).", "r²SCAN relaxation, 2 runs (7 atoms): 10 s (784 k-points, 4 steps) and 12 s (384 k-points, 5 steps) on 16 vCPUs (AMD EPYC).", "r²SCAN single point with band energies (7 atoms, 400 k-points, bands at 533 k-points): 9 s on 16 vCPUs (AMD EPYC).", "r²SCAN single point with density of states (7 atoms, 192 k-points, 1,536-point k-mesh for the density of states): 8 s on 16 vCPUs (AMD EPYC).", "r²SCAN+SOC single point with density of states (7 atoms, 192 k-points, 1,536-point k-mesh for the density of states): 35 s on 16 vCPUs (Intel Xeon).", "Together these used 26 vCPU-minutes."]}}